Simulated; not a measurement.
{"formula": "GeSi", "space_group": "F-43m", "property": "a dopant's or impurity's charge states, levels and formation energy", "of": {"defect": "S on Ge's site"}, "series": ["Guests on Ge's site in GeSi (F-43m)", "S on Ge's site in different crystals"], "results": {"r²SCAN": {"method": {"name": "r²SCAN supercell at one k-point, searched from several starting structures in PBEsol, corrected for its size, and set against HSE06's band edges, with the energies of the states that are stable or nearly so from a larger supercell of 128 atoms at four k-points", "program": "VASP 6.6.1 for the supercells and the alignment of the band edges, and our DFT code for the host's permittivities, gap in HSE06 and competing phases, with our own scripts for the search, the relaxations and the size correction", "known_error": "As it's run here, against 16 measured levels of s and p elements on a site (12 in Si or Ge), this method was 0.09 eV off on average, or 7% of the gap (34% at worst), where guessing mid-gap is 31% off. That passed our mark. It gave no value for 2 more. The tests of the method as it's run here weren't blind: the calculation, and our rules for which values count, were refined after results on those cases had been seen, though nothing was fitted to them. Formation energies were checked only for 8 interstitial 3d metals in Si, and were 0.43 eV (16%) from measured ones on average, and mostly too low.", "formation_energies": "They are VASP's, all lowered by 0.04 eV, which is our DFT code's difference from it on single points at a charge of +1, each with its own elements. That is because VASP's PAW files here are lighter."}, "values": {"host_band_gap_in_HSE06_eV": 1.09, "stable_charges": [2, 1, 0], "transition_levels": [{"charges": "+2/+1", "above_valence_band_eV": 0.32, "below_conduction_band_eV": 0.77}, {"charges": "+1/0", "above_valence_band_eV": 0.74, "below_conduction_band_eV": 0.35}], "formation_energy_with_fermi_level_at_valence_band_top_eV": {"+2": 1.89, "+1": 2.21, "0": 2.95, "-1": 4.2, "-2": 5.63}, "formation_energy_with_fermi_level_in_mid_gap_eV": 2.76, "growth_for_these_energies": {"favours_the_defect": "most", "chemical_potentials_from_elements_at_0_K_eV": {"S": -1.14, "Ge": 0.0}, "in_equilibrium_with": ["the phases into which the crystal would decompose, in its place", "elemental Ge", "elemental Si", "solid SiS₂ from the Materials Project"]}, "unpaired_electrons": {"+2": 0, "+1": 1, "0": 0}, "capture_of_a_carrier": {"check_of_the_relaxation_energy": {"method": "r²SCAN in VASP, on its own structures, corrected for each cell's size", "in_the_first_supercell_at_one_k_point_eV": 0.08, "in_128_atoms_with_four_k_points_eV": 0.03}, "charge_before": 0, "captures": "hole", "zero_phonon_line_eV": 0.74, "relaxation_energy_eV": 0.08, "mean_phonon_energy_meV": null, "huang_rhys_factor": null, "classical_barrier_to_nonradiative_capture_eV": null, "emission_peak_if_radiative_eV": 0.66, "emission_width_at_300_K_eV": 0.15}}, "bader_charges": {"method": "Bader's partition of r²SCAN's density in our DFT code, on VASP's structures and spins, in units of e. They are usually much smaller than formal charges.", "by_the_cell's_charge": {"+2": {"guest": -1.17, "atom_that_it_replaces": -0.34, "nearest_neighbours": [{"element": "Si", "count": 4, "mean_charge": 0.49, "in_the_perfect_crystal": 0.34}]}, "+1": {"guest": -1.11, "atom_that_it_replaces": -0.34, "nearest_neighbours": [{"element": "Si", "count": 4, "mean_charge": 0.47, "in_the_perfect_crystal": 0.34}]}, "0": {"guest": -1.08, "atom_that_it_replaces": -0.34, "nearest_neighbours": [{"element": "Si", "count": 4, "mean_charge": 0.46, "in_the_perfect_crystal": 0.34}]}}}, "second_code": {"method": "Our DFT code repeated the stable states in r²SCAN as single points on VASP's structures and spins, with its own PAW files and its own energies of the elements. It then searched each for a lower electronic state, with the spin free and the atoms held. The structures, the band edges, any change in a larger supercell and any hydrogen-like estimate are taken from the first calculation, so those aren't checked.", "levels_above_valence_band": {"(+2/+1)": {"VASP_eV": 0.32, "dft_eV": 0.34, "difference_as_percent_of_the_gap": 1.6}, "(+1/0)": {"VASP_eV": 0.74, "dft_eV": 0.75, "difference_as_percent_of_the_gap": 1.2}}, "formation_energy_from_the_elements_in_mid_gap": {"VASP_eV": 1.66, "dft_eV": 1.62, "difference_as_percent": -2.3}, "search_by_charge": {"+2": "It found no state more than 0.05 eV lower.", "+1": "It found no state more than 0.05 eV lower.", "0": "It found no state more than 0.05 eV lower."}}, "g0w0": {"method": "Our DFT code ran G₀W₀ from r²SCAN, without spin–orbit coupling, on the host's own cell, with a k-mesh of 4×4×4, and on the defect's closed shells, with the supercell's 54 sites and one k-point. A closed shell's quasiparticle gives the level with the atoms held, and our own code corrects that for the cell's size, taking its charge as a point. VASP's energy of the relaxation that follows is added where an electron leaves, and subtracted where one arrives. A level that takes several electrons at once is the mean of its steps. These levels weren't converged in the cell's size or checked against measurements, and a d or f level can depend strongly on the functional from which G₀W₀ starts.", "host's_gap_eV": 1.18, "levels": {"(+2/+1)": {"r²SCAN's_level_as_percent_of_HSE06's_gap": 29, "G₀W₀'s_level_above_its_valence_band_eV": 0.41, "as_percent_of_its_gap": 35, "steps": [{"from_charge": 2, "to_charge": 1, "G₀W₀'s_level_with_the_atoms_held_eV": 0.33, "r²SCAN's_relaxation_energy_eV": 0.1, "change_in_a_larger_supercell_eV": 0.17}]}, "(+1/0)": {"r²SCAN's_level_as_percent_of_HSE06's_gap": 68, "G₀W₀'s_level_above_its_valence_band_eV": 0.84, "as_percent_of_its_gap": 72, "steps": [{"from_charge": 0, "to_charge": 1, "G₀W₀'s_level_with_the_atoms_held_eV": 0.75, "r²SCAN's_relaxation_energy_eV": 0.08, "change_in_a_larger_supercell_eV": 0.01}]}}}}, "HSE06": {"method": {"name": "HSE06 supercell at one k-point, with the atoms relaxed from where r²SCAN left them after a search in PBEsol, and corrected for its size, with r²SCAN's changes of energy in a larger supercell of 128 atoms at four k-points", "program": "Our DFT code, after the semilocal runs in VASP 6.6.1, with our own scripts for the search, the relaxations and the size correction", "known_error": "As it's run here, against 18 measured levels of s and p elements on a site (13 in Si or Ge), this method was 0.08 eV off on average, or 9% of the gap (36% at worst), and mostly too high, where guessing mid-gap is 32% off. That passed our mark. The tests of the method as it's run here weren't blind: the calculation, and our rules for which values count, were refined after results on those cases had been seen, though nothing was fitted to them."}, "values": {"host_band_gap_eV": 1.09, "stable_charges": [2, 1, 0], "transition_levels": [{"charges": "+2/+1", "above_valence_band_eV": 0.39, "below_conduction_band_eV": 0.71}, {"charges": "+1/0", "above_valence_band_eV": 0.75, "below_conduction_band_eV": 0.34}], "capture_of_a_carrier": {"check_of_the_relaxation_energy": {"method": "r²SCAN in VASP, on its own structures, corrected for each cell's size", "in_the_first_supercell_at_one_k_point_eV": 0.1, "in_128_atoms_with_four_k_points_eV": 0.02, "note": "If the defect's level is nearly degenerate, those four can hide a real Jahn–Teller distortion, and that cell's value may itself be too low."}, "doubt": "In r²SCAN a larger supercell with four k-points makes the relaxation energy 80% lower. If the defect's level is nearly degenerate, those four can hide a real Jahn–Teller distortion, and that cell's value may itself be too low. Neither cell's value is known to be right. This capture's own is the first cell's, so it and the distance, Huang–Rhys factor, barrier and emission that go with it can't be trusted. The zero-phonon line doesn't depend on it.", "charge_before": 2, "captures": "electron", "zero_phonon_line_eV": 0.71, "relaxation_energy_eV": 0.1, "mean_phonon_energy_meV": 34, "huang_rhys_factor": null, "classical_barrier_to_nonradiative_capture_eV": null, "emission_peak_if_radiative_eV": null, "emission_width_at_300_K_eV": null}}}, "DD-RSH-CAM": {"method": {"name": "DD-RSH-CAM supercell at one k-point, with the atoms relaxed from where r²SCAN left them after a search in PBEsol, and corrected for its size, with r²SCAN's changes of energy in a larger supercell of 128 atoms at four k-points", "program": "Our DFT code, after the semilocal runs in VASP 6.6.1, with our own scripts for the search, the relaxations and the size correction", "known_error": "As it's run here, against 16 measured levels of s and p elements on a site (13 in Si or Ge), this method was 0.10 eV off on average, or 10% of the gap (42% at worst), and mostly too high, where guessing mid-gap is 31% off. That passed our mark. It gave no value for 2 more. The tests of the method as it's run here weren't blind: the calculation, and our rules for which values count, were refined after results on those cases had been seen, though nothing was fitted to them."}, "values": {"host_band_gap_eV": 1.01, "stable_charges": [2, 1, 0], "transition_levels": [{"charges": "+2/+1", "above_valence_band_eV": 0.31, "below_conduction_band_eV": 0.7}, {"charges": "+1/0", "above_valence_band_eV": 0.64, "below_conduction_band_eV": 0.37}], "capture_of_a_carrier": {"check_of_the_relaxation_energy": {"method": "r²SCAN in VASP, on its own structures, corrected for each cell's size", "in_the_first_supercell_at_one_k_point_eV": 0.08, "in_128_atoms_with_four_k_points_eV": 0.03}, "charge_before": 0, "captures": "hole", "zero_phonon_line_eV": 0.64, "relaxation_energy_eV": 0.08, "mean_phonon_energy_meV": null, "huang_rhys_factor": null, "classical_barrier_to_nonradiative_capture_eV": null, "emission_peak_if_radiative_eV": 0.57, "emission_width_at_300_K_eV": 0.15}}}}, "formation_energy_from_the_elements_in_mid_gap": {"about": "The guest comes from its element at 0 K, and any atom that it replaces returns to its own, so no compound limits their chemical potentials. The Fermi level is in the middle of HSE06's gap, and each method has its own lowest charge there. The elements have r²SCAN's structures and magnetic orders in each method, but for weak moments and moves worth under 0.05 eV, and any change that r²SCAN found in a larger supercell is added in each. Unless it's noted otherwise, the r²SCAN and rev-vdW-DF2 values are VASP's, shifted by our DFT code's difference from it on single points in r²SCAN. The HSE06 value comes from the same code and supercells as its levels, with no dispersion forces. The rev-vdW-DF2 value comes from single points in VASP on r²SCAN's structures and spins, at each charge within 0.5 eV of the lowest in r²SCAN. HSE06's and rev-vdW-DF2's formation energies haven't been checked against measurements.", "r²SCAN": {"program": "VASP, shifted towards our DFT code", "charge": 1, "energy_eV": 1.62}, "HSE06": {"program": "our DFT code", "charge": 1, "energy_eV": 1.73, "by_charge_with_fermi_level_at_valence_band_top_eV": {"+2": 0.8, "+1": 1.19, "0": 1.94}}, "rev-vdW-DF2": {"program": "VASP, shifted towards our DFT code", "charge": 1, "energy_eV": 1.38}, "agreement": {"on_the_sign": "they agree", "spread_eV": 0.35, "spread_as_percent_of_the_mean_size": 22}}, "explaining_quantities": {"about": "These are for the first supercell, and the charges that came out stable, except those whose energy is only an estimate. Each functional relaxes from the last one's structure, and stops once it's predicted to gain under 8 meV more (16 in r²SCAN, after its first step), so distances may be a few hundredths of an Å off its own minimum, or still the last one's. One k-point can split bonds that should be equal, by as much as 6% for a soft centre in a narrow gap, and so a splitting of that size doesn't show a real distortion. A guest's move off its site may be false too. Orbitals are Kohn–Sham ones at the supercell's one k-point, which misses the band edges, and count from that functional's own valence-band top with no correction for the cell's charge, so they aren't transition levels. The nearest atoms needn't all be bonded.", "host_band_edges_on_r²SCAN's_structure_with_the_mean_potentials_aligned": {"r²SCAN": {"valence_band_top_eV": 0.0, "conduction_band_bottom_eV": 0.78}, "HSE06": {"valence_band_top_eV": -0.21, "conduction_band_bottom_eV": 0.89}}, "host_static_permittivity_in_r²SCAN_principal_values": [13.0, 13.0, 13.0], "r²SCAN": {"moments_and_shares": "within VASP's atomic spheres", "nearest_atoms_of_the_replaced_atom_Å": {"Si": [2.4, 2.4, 2.41, 2.4]}, "by_charge": {"+2": {"no_atom_moved_in_this_functional": true, "nearest_atoms_Å": {"Si": [2.42, 2.43, 2.46, 2.48]}, "guest_off_its_site_Å": 0.04, "largest_move_of_a_host_atom_Å": 0.06, "the_cell's_moment_μB": 0, "highest_filled_orbital": {"eV": -0.31, "percent_on_the_guest": 1}, "lowest_empty_orbital": {"eV": 0.38, "percent_on_the_guest": 19}}, "+1": {"no_atom_moved_in_this_functional": true, "nearest_atoms_Å": {"Si": [2.4, 2.4, 2.48, 2.5]}, "largest_move_of_a_host_atom_Å": 0.11, "the_cell's_moment_μB": 1, "moment_on_the_guest_μB": 0.08, "highest_filled_orbital": {"eV": 0.23, "percent_on_the_guest": 18}, "lowest_empty_orbital": {"eV": 0.72, "percent_on_the_guest": 18}}, "0": {"no_atom_moved_in_this_functional": true, "nearest_atoms_Å": {"Si": [2.37, 2.37, 2.5, 2.5]}, "guest_off_its_site_Å": 0.04, "largest_move_of_a_host_atom_Å": 0.16, "the_cell's_moment_μB": 0, "highest_filled_orbital": {"eV": 0.55, "percent_on_the_guest": 18}, "lowest_empty_orbital": {"eV": 1.2, "percent_on_the_guest": 4}}}}, "HSE06": {"moments_and_shares": "Hirshfeld's and Voronoi's, in our DFT code", "nearest_atoms_of_the_replaced_atom_Å": {"Si": [2.4, 2.4, 2.41, 2.4]}, "by_charge": {"+2": {"no_atom_moved_in_this_functional": true, "nearest_atoms_Å": {"Si": [2.42, 2.43, 2.46, 2.48]}, "guest_off_its_site_Å": 0.04, "largest_move_of_a_host_atom_Å": 0.06, "the_cell's_moment_μB": 0, "highest_filled_orbital": {"eV": -0.39, "percent_on_the_guest": 1}, "lowest_empty_orbital": {"eV": 0.8, "percent_on_the_guest": 12}}, "+1": {"no_atom_moved_in_this_functional": true, "nearest_atoms_Å": {"Si": [2.4, 2.4, 2.48, 2.5]}, "largest_move_of_a_host_atom_Å": 0.11, "the_cell's_moment_μB": 1, "moment_on_the_guest_μB": 0.13, "highest_filled_orbital": {"eV": 0.35, "percent_on_the_guest": 13}, "lowest_empty_orbital": {"eV": 1.08, "percent_on_the_guest": 11}}, "0": {"no_atom_moved_in_this_functional": true, "nearest_atoms_Å": {"Si": [2.37, 2.37, 2.5, 2.5]}, "guest_off_its_site_Å": 0.04, "largest_move_of_a_host_atom_Å": 0.16, "the_cell's_moment_μB": 0, "highest_filled_orbital": {"eV": 0.62, "percent_on_the_guest": 12}, "lowest_empty_orbital": {"eV": 1.55, "percent_on_the_guest": 3}}}}, "DD-RSH-CAM": {"moments_and_shares": "Hirshfeld's and Voronoi's, in our DFT code", "nearest_atoms_of_the_replaced_atom_Å": {"Si": [2.4, 2.4, 2.41, 2.4]}, "by_charge": {"+2": {"no_atom_moved_in_this_functional": true, "nearest_atoms_Å": {"Si": [2.42, 2.43, 2.46, 2.48]}, "guest_off_its_site_Å": 0.04, "largest_move_of_a_host_atom_Å": 0.06, "the_cell's_moment_μB": 0, "highest_filled_orbital": {"eV": -0.36, "percent_on_the_guest": 1}, "lowest_empty_orbital": {"eV": 0.71, "percent_on_the_guest": 12}}, "+1": {"no_atom_moved_in_this_functional": true, "nearest_atoms_Å": {"Si": [2.4, 2.4, 2.48, 2.5]}, "largest_move_of_a_host_atom_Å": 0.11, "the_cell's_moment_μB": 1, "moment_on_the_guest_μB": 0.13, "highest_filled_orbital": {"eV": 0.27, "percent_on_the_guest": 12}, "lowest_empty_orbital": {"eV": 0.97, "percent_on_the_guest": 11}}, "0": {"no_atom_moved_in_this_functional": true, "nearest_atoms_Å": {"Si": [2.37, 2.37, 2.5, 2.5]}, "guest_off_its_site_Å": 0.04, "largest_move_of_a_host_atom_Å": 0.16, "the_cell's_moment_μB": 0, "highest_filled_orbital": {"eV": 0.53, "percent_on_the_guest": 12}, "lowest_empty_orbital": {"eV": 1.46, "percent_on_the_guest": 3}}}}}, "structure": {"host": {"relaxed_in": "r²SCAN", "relaxed_by": "our DFT code", "cell": {"a": 5.547}, "sites": [["Ge", "4a", 0, 0, 0], ["Si", "4c", 0.25, 0.25, 0.25]], "starting_structure": "a calculated one from the Materials Project"}, "defect_in_r²SCAN": {"supercell_vectors_Å": [[-8.32, 0.0, 8.32], [0.0, 8.32, 8.32], [-8.32, 8.32, 0.0]], "the_16_nearest_atoms_from_the_guest_by_charge_Å": {"+2": [["Si", 1.41, 1.37, 1.42], ["Si", -1.42, 1.38, -1.42], ["Si", 1.41, -1.45, -1.4], ["Si", -1.41, -1.46, 1.42], ["Ge", 2.77, 2.74, -0.03], ["Ge", -2.78, 2.74, 0.04], ["Ge", -0.04, 2.74, 2.78], ["Ge", 0.04, 2.74, -2.77], ["Ge", 2.77, -0.01, -2.77], ["Ge", -2.78, -0.01, 2.78], ["Ge", -2.79, -0.09, -2.78], ["Ge", 2.78, -0.09, 2.79], ["Ge", -0.05, -2.82, -2.77], ["Ge", 2.78, -2.82, 0.05], ["Ge", -2.78, -2.82, -0.04], ["Ge", 0.05, -2.82, 2.79]], "+1": [["Si", -1.39, 1.39, -1.38], ["Si", 1.38, 1.4, 1.38], ["Si", 1.44, -1.39, -1.46], ["Si", -1.48, -1.4, 1.45], ["Ge", 2.76, 2.76, -0.03], ["Ge", -0.04, 2.76, 2.76], ["Ge", 2.76, -0.05, 2.77], ["Ge", 0.02, 2.76, -2.77], ["Ge", -2.77, 2.76, 0.03], ["Ge", -2.77, -0.05, -2.77], ["Ge", 2.77, -2.78, 0.0], ["Ge", -0.01, -2.78, 2.78], ["Ge", -0.02, -2.78, -2.78], ["Ge", -2.79, -2.78, -0.01], ["Ge", 2.79, 0.02, -2.8], ["Ge", -2.81, 0.01, 2.8]], "0": [["Si", -1.36, 1.39, -1.35], ["Si", 1.34, 1.43, 1.34], ["Si", 1.47, -1.32, -1.52], ["Si", -1.54, -1.32, 1.46], ["Ge", 2.73, 0.0, 2.74], ["Ge", -0.06, -2.73, 2.75], ["Ge", 2.76, -2.73, -0.05], ["Ge", -0.04, 2.78, 2.74], ["Ge", 2.74, 2.79, -0.04], ["Ge", 0.02, -2.73, -2.8], ["Ge", -2.77, -0.01, -2.76], ["Ge", 0.01, 2.77, -2.76], ["Ge", -2.77, 2.77, 0.02], ["Ge", -2.81, -2.74, 0.02], ["Ge", 2.81, 0.05, -2.84], ["Ge", -2.85, 0.05, 2.81]]}}}, "notes": {"on all the methods": ["Charges from +2 to −2 were calculated, in a supercell of 54 atoms whose images lie 11.8 Å apart. There, at one mean-value k-point, away from Γ, VASP relaxed 66 defect structures with PBEsol, and then, with r²SCAN, the best at each charge that the defect held. A relaxation stops, often at its first step in the second functional, once it is predicted to gain under 4 meV more in the first or 8 meV in the second (16 after its first step), and that gain is counted. One that runs out of steps may have up to 50 meV left. The size correction (after Kumagai and Oba) uses a static permittivity of 13.0. Of the structures in PBEsol, 36 began from random distortions, at charges of +2, +1, 0, −1 and −2. Where PBEsol left other forms near the best there, the lowest few were relaxed in r²SCAN too. Next, seven in PBEsol began from the best structure of a nearby charge. Of the forms from PBEsol, the best with the guest on its site was also relaxed in r²SCAN, however high it lay, at −1 and −2. That stage found no clearly lower state that is counted.", "Only the nearest neighbours are listed, so longer bonds may be left out.", "Every value leaves out spin–orbit coupling, which in r²SCAN narrows the host's gap by 0.06 eV (7%).", "The host was relaxed with its symmetry kept. On a coarser k-mesh that both codes took, VASP's gap with the supercell's PAW files differs from our DFT code's in HSE06 by +0.009 eV (+0.9%), and in DD-RSH-CAM by +0.058 eV (+5.8%). The conduction-band bottom is set by our DFT code's gap, so depths below it from VASP's cells would change by as much against VASP's own.", "DD-RSH-CAM's share of exact exchange comes from the electronic permittivity in r²SCAN, and wasn't made self-consistent. Fitted to the screening in the random-phase approximation on r²SCAN's bands, its inverse range is 1.22 Å⁻¹.", "The search can still miss a lower structure. In 91 settled defects of a random sample, twelve further random starting structures at each charge that they held lowered the least energy at some Fermi level by over 0.1 eV in 11, in r²SCAN's first supercell. The median of those falls was 0.4 eV (17% of the gap), and the largest 1.9 eV. Counting unstable charges too, 27 of 424 states fell by over 0.1 eV. This record's values include no such further random structures.", "To scale any error here, 0.1 eV is 9.1% of this crystal's gap in HSE06. The tests and other runs of ours that the methods' notes cite mostly used earlier builds of the programs."], "on r²SCAN": ["Aligned by the mean electrostatic potential, HSE06's valence-band top lies 0.21 eV below r²SCAN's, and its conduction-band bottom 0.11 eV above r²SCAN's, whose gap is 0.78 eV with the supercell's settings. Unless it is said below, a deep level stays put while those edges move, so its depth changes by that edge's shift.", "With r²SCAN, VASP also relaxed the states that are stable or nearly so in a larger supercell, of 128 atoms whose images lie 15.7 Å apart, and corrected them likewise. That changed their energies by −0.03 eV at +2, +0.14 eV at +1, +0.16 eV at 0, +0.09 eV at −1 and +0.50 eV at −2. In that cell they and the perfect crystal were last relaxed with four k-points in place of one, which by itself changed their energies by up to 0.20 eV. The results include those changes, while the structures and the relaxation that follows a capture are the first cell's. Any other charge takes the change of the nearest one that was repeated. Counting from the valence-band top, the first cell alone gave (+2/+1) at 0.14 eV; (+1/0) at 0.73 eV. A still larger cell might move (+2/+1) and the formation energy by up to as much again, either way.", "No negative state was found to be stable in the gap (though the crossing (0/−1) lies only 0.15 eV inside the conduction band).", "At a charge of +2, it has 4 Si at 2.42 to 2.48 Å, where Ge had 4 Si at 2.40 Å. At a charge of +1, with one unpaired electron and 67% of the atoms' spin on two Si and one S, it has 4 Si at 2.40 to 2.50 Å, where Ge had 4 Si at 2.40 Å. At a charge of 0, it has 4 Si at 2.37 to 2.50 Å, where Ge had 4 Si at 2.40 Å.", "At a charge of −2 it or the atoms near it can rearrange, but the best such structure that was found misses being stable by 0.49 eV where it comes nearest: it has 2 Si at 2.17 Å, where Ge had 4 Si at 2.40 Å (of which 2 Si are now 2.77 to 3.29 Å away), and lies 1.5 Å off the site.", "These energies put the crystal 14 meV per atom above its competing phases of other formulas, which is within the functional's error, so it is taken as level with them, which narrows the chemical potentials' range or fixes them.", "At a charge of 0 the defect can capture a hole from the valence-band top, which frees 0.74 eV. The atoms then move, by 1.5 amu^½ Å in mass-weighted distance, and give 0.08 eV to phonons, so the emission peaks at 0.66 eV. They relax too little within the cell for the phonons' energy to be told from noise, but by a classical estimate the band is 0.15 eV wide at half its height at 300 K. As it came, that energy is 34 meV, for a Huang–Rhys factor of 2.3, which is only for information. The two states' parabolas cross 1.4 eV up, which is the classical barrier to capture without light. Any error in HSE06's gap passes into these energies. With so little relaxation the barrier can't be told from noise either. In our tests of an earlier version of this method in GaN, emission peaks were 0.15 to 0.9 eV too low, or 4 to 26% of its gap.", "The chemical potentials rest on energies at 0 K in r²SCAN, by our DFT code, of the elements, the host and any competing phases, each relaxed within its symmetry and searched for lower magnetic states in small cells. Those phases were picked from lists of known and predicted crystals by earlier calculations and learned potentials' estimates, so one may have been missed. Unmeasured cells that seem to be only the host with a little of the guest weren't counted."], "on HSE06": ["Our DFT code then relaxed the perfect cell and seven of the defect's structures in HSE06, on the same lattice. The perfect cell's atoms hardly moved. The valence-band top is the perfect cell's highest level, moved by HSE06's step from its k-point to the true top, and the gap of 1.1 eV is HSE06's by our DFT code.", "At each structure's end our DFT code searched for a lower electronic state, with the net spin free. The atoms were held in that search, so it can miss a state that is lower only once they have moved. For the states that count it found none more than 0.03 eV lower.", "With r²SCAN, VASP also relaxed the states that are stable or nearly so in a larger supercell, of 128 atoms whose images lie 15.7 Å apart, and corrected them likewise. That changed their energies by −0.03 eV at +2, +0.14 eV at +1, +0.16 eV at 0, +0.09 eV at −1 and +0.50 eV at −2. In that cell they and the perfect crystal were last relaxed with four k-points in place of one, which by itself changed their energies by up to 0.20 eV. HSE06 wasn't run in that cell, and its energies at those charges are given the same changes. A still larger cell might move a level by up to as much again, either way. Any other charge takes the change of the nearest one that was repeated.", "As the Fermi level rises through the gap, the defect's charge goes from +2 to +1, then 0. (+2/+1) lies 0.39 eV above the valence-band top and 0.71 eV below the conduction-band bottom. (+1/0) lies 0.75 eV above the valence-band top and 0.34 eV below the conduction-band bottom. No negative state was found to be stable in the gap (though the crossing (0/−1) lies only 0.16 eV inside the conduction band).", "Counting from the valence-band top, the study from r²SCAN's energies, in the same gap, has (+2/+1) at 0.32 eV; (+1/0) at 0.74 eV.", "At a charge of +2, it has 4 Si at 2.42 to 2.48 Å, where Ge had 4 Si at 2.40 Å. At a charge of +1, with one unpaired electron and 50% of the atoms' spin on two Si and one S, it has 4 Si at 2.40 to 2.50 Å, where Ge had 4 Si at 2.40 Å. At a charge of 0, it has 4 Si at 2.37 to 2.50 Å, where Ge had 4 Si at 2.40 Å.", "At a charge of −2 it can rearrange, but the best such structure that was found misses being stable by 0.46 eV where it comes nearest: it has 2 Si at 2.16 Å, where Ge had 4 Si at 2.40 Å (of which 2 Si are now 2.79 to 3.27 Å away), and lies 1.5 Å off the site.", "The defect's own relaxation in HSE06 gained 0.00 eV at +2, 0.00 eV at +1, 0.00 eV at 0, 0.01 eV at −1 and 0.02 eV at −2.", "At a charge of +2 the defect can capture an electron from the conduction-band bottom, which frees 0.71 eV. The atoms then move, by 1.3 amu^½ Å in mass-weighted distance, and give 0.10 eV to phonons. By the forces that set off that motion, the phonons' mean energy is 34 meV. Any error in HSE06's gap passes into these energies. This hybrid's light, as it's calculated here, wasn't checked against measurement. In r²SCAN a larger supercell with four k-points makes the relaxation energy 80% lower. If the defect's level is nearly degenerate, those four can hide a real Jahn–Teller distortion, and that cell's value may itself be too low. Neither cell's value is known to be right. This capture's own is the first cell's, so it and the distance, Huang–Rhys factor, barrier and emission that go with it can't be trusted. The zero-phonon line doesn't depend on it."], "on DD-RSH-CAM": ["Our DFT code then relaxed the perfect cell and seven of the defect's structures in DD-RSH-CAM, on the same lattice. The perfect cell's atoms hardly moved. The valence-band top is the perfect cell's highest level, moved by DD-RSH-CAM's step from its k-point to the true top, and the gap of 1.0 eV is DD-RSH-CAM's by our DFT code. DD-RSH-CAM's share of exact exchange falls from 100% at short range to 8% at long range, which is the inverse of the crystal's electronic permittivity, and is half way between at 0.4 Å.", "At each structure's end our DFT code searched for a lower electronic state, with the net spin free. The atoms were held in that search, so it can miss a state that is lower only once they have moved. For the states that count it found none more than 0.03 eV lower.", "With r²SCAN, VASP also relaxed the states that are stable or nearly so in a larger supercell, of 128 atoms whose images lie 15.7 Å apart, and corrected them likewise. That changed their energies by −0.03 eV at +2, +0.14 eV at +1, +0.16 eV at 0, +0.09 eV at −1 and +0.50 eV at −2. In that cell they and the perfect crystal were last relaxed with four k-points in place of one, which by itself changed their energies by up to 0.20 eV. DD-RSH-CAM wasn't run in that cell, and its energies at those charges are given the same changes. A still larger cell might move a level by up to as much again, either way. Any other charge takes the change of the nearest one that was repeated.", "As the Fermi level rises through the gap, the defect's charge goes from +2 to +1, then 0. (+2/+1) lies 0.31 eV above the valence-band top and 0.70 eV below the conduction-band bottom. (+1/0) lies 0.64 eV above the valence-band top and 0.37 eV below the conduction-band bottom. No negative state was found to be stable in the gap (though the crossing (0/−1) lies only 0.16 eV inside the conduction band).", "Counting from the valence-band top, the study from r²SCAN's energies, in HSE06's gap of 1.1 eV, has (+2/+1) at 0.32 eV; (+1/0) at 0.74 eV. That puts (+2/+1) 0.77 eV and (+1/0) 0.35 eV below HSE06's conduction-band bottom.", "At a charge of +2, it has 4 Si at 2.42 to 2.48 Å, where Ge had 4 Si at 2.40 Å. At a charge of +1, with one unpaired electron and 48% of the atoms' spin on two Si and one S, it has 4 Si at 2.40 to 2.50 Å, where Ge had 4 Si at 2.40 Å. At a charge of 0, it has 4 Si at 2.37 to 2.50 Å, where Ge had 4 Si at 2.40 Å.", "At a charge of −2 it can rearrange, but the best such structure that was found misses being stable by 0.47 eV where it comes nearest: it has 2 Si at 2.16 Å, where Ge had 4 Si at 2.40 Å (of which 2 Si are now 2.77 to 3.26 Å away), and lies 1.5 Å off the site.", "The defect's own relaxation in DD-RSH-CAM gained 0.00 eV at +2, 0.00 eV at +1, 0.00 eV at 0, 0.02 eV at −1 and 0.02 eV at −2.", "At a charge of 0 the defect can capture a hole from the valence-band top, which frees 0.64 eV. The atoms then move, by 1.5 amu^½ Å in mass-weighted distance, and give 0.08 eV to phonons, so the emission peaks at 0.57 eV. They relax too little within the cell for the phonons' energy to be told from noise, but by a classical estimate the band is 0.15 eV wide at half its height at 300 K. As it came, that energy is 35 meV, for a Huang–Rhys factor of 2.2, which is only for information. The two states' parabolas cross 1.1 eV up, which is the classical barrier to capture without light. Any error in DD-RSH-CAM's gap passes into these energies. With so little relaxation the barrier can't be told from noise either. This hybrid's light, as it's calculated here, wasn't checked against measurement."]}, "run_times": ["HSE06 single point, with a search for lower states, in our DFT code (54 atoms): 113 s on 8 vCPUs (AMD EPYC).", "HSE06 relaxation, with a search for lower states, in our DFT code, 5 runs (54 atoms): 66 to 1,546 s each on 8 vCPUs (AMD EPYC, Intel Xeon).", "HSE06 band edges of the host in our DFT code (2 atoms): 5 s on 16 vCPUs (AMD EPYC).", "HSE06 relaxation, with a search for lower states, in our DFT code, 4 runs (54 atoms): 11 to 31 s each on one H200.", "DD-RSH-CAM single point, with a search for lower states, in our DFT code (54 atoms): 104 s on 8 vCPUs (AMD EPYC).", "DD-RSH-CAM relaxation, with a search for lower states, in our DFT code, 4 runs (54 atoms): 64 to 1,174 s each on 8 vCPUs (AMD EPYC, Intel Xeon).", "DD-RSH-CAM band edges of the host in our DFT code (2 atoms): 7 s on 16 vCPUs (AMD EPYC).", "DD-RSH-CAM relaxation, with a search for lower states, in our DFT code, 3 runs (54 atoms): 19 to 27 s each on one H200.", "DD-RSH-CAM relaxation, with a search for lower states, in our DFT code (54 atoms): 62 s on one H100.", "HSE06 single point, with a search for lower states, in our DFT code (54 atoms): 18 s on one H100.", "DD-RSH-CAM single point, with a search for lower states, in our DFT code (54 atoms): 26 s on one H200.", "HSE06 single point of a reference in our DFT code, 2 runs (2 to 32 atoms): 16 to 44 s each on 8 vCPUs (AMD EPYC).", "r²SCAN single point, with a search for lower states, in our DFT code, 4 runs (54 atoms): 35 to 80 s each on 8 vCPUs (AMD EPYC, Intel Xeon).", "r²SCAN single point of a reference in our DFT code, 2 runs (2 to 32 atoms): 4 to 5 s each on 8 vCPUs (AMD EPYC).", "G₀W₀ of the host in our DFT code (2 atoms): 7 s on 16 vCPUs (AMD EPYC).", "G₀W₀ of a doped supercell in our DFT code, 2 runs (54 atoms): 101 to 103 s each on 16 vCPUs (Intel Xeon)."]}